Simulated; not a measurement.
{"formula": "Mg4Ta2O9", "space_group": "P-3c1", "property": "relaxed structure and ground state", "method": {"name": "MS2", "program": "VASP 6.6.1", "in_general": "The crystal is relaxed with density functional theory in VASP, a plane-wave PAW code, using MS2, a meta-GGA functional, with spin. DFT starts from a learned potential's guess (PET-MAD or PET-OMat) where that lies near the starting structure, and from the starting structure too where the guess goes far. A few collinear magnetic orders are tried wherever a moment survives, and the relaxation keeps the starting symmetry unless such an order lowers it. All this is at 0 K, for perfectly ordered crystals, without zero-point energy, spin–orbit coupling, a Hubbard U or long-range dispersion forces. VASP gives the energies, forces and stresses, and our own optimiser moves the atoms and the cell, with the stress corrected for the finite cutoff. In our tests, runs on one structure settled in states up to 0.17 eV per atom apart, and volumes were up to 8% too small."}, "values": {"volume_Å3_per_atom": 10.7, "density_g_per_cm3": 6.24, "formation_energy_eV_per_atom": -2.903, "band_gap_eV": 4.58, "least_direct_gap_eV": 4.58, "magnetic_order": "none"}, "structure": {"cell": {"a": 5.148, "c": 13.988}, "sites": [["Mg", "4d", "1/3", "2/3", 0.0165], ["Mg", "4d", "1/3", "2/3", 0.3095], ["Ta", "4c", 0, 0, 0.1427], ["O", "6f", 0.2887, 0, 0.25], ["O", "12g", 0.0291, 0.3476, 0.9154]], "relaxed_in": "MS2", "starting_structure": "a measured one from the Crystallography Open Database", "before_relaxation": {"space_group": "P-3c1", "cell": {"a": 5.165, "c": 14.046}, "sites": [["Mg", "4d", "1/3", "2/3", 0.0164], ["Mg", "4d", "1/3", "2/3", 0.3085], ["Ta", "4c", 0, 0, 0.1426], ["O", "6f", 0.29, 0, 0.25], ["O", "12g", 0.033, 0.351, 0.914]]}}, "measured": ["Measured at an unlisted temperature: a = 5.165 Å and c = 14.046 Å (Halle and Müller-Buschbaum, Zeitschrift für anorganische und allgemeine Chemie, 1988; COD 2002422). The relaxed volume is 1.1% smaller. In the measured cell, the relaxed fractional coordinates put every atom within 0.03 Å of its measured place."], "notes_on_the_results": {"notes": ["Relaxed Mg₄Ta₂O₉: space group P-3c1, 30 atoms in the primitive cell, 10.70 Å³ per atom, 6.24 g/cm³", "Neighbours: Mg1 has 6 O (3 at 2.06 and 3 at 2.14 Å) [MgO₆ octahedron, angles 81 to 100°]. Mg2 has 6 O (3 at 2.02 and 3 at 2.18 Å) [MgO₆ octahedron, angles 79 to 104°]. Ta has 6 O (3 at 1.90 and 3 at 2.11 Å) [TaO₆ octahedron, uneven bonds, angles 75 to 103°]. O1 has 2 Mg at 2.02 Å and 2 Ta at 2.11 Å. O2 has 1 Ta at 1.90 Å and 3 Mg (1 at 2.06, 1 at 2.14 and 1 at 2.18 Å). The shortest Mg–Mg distance is 2.90 Å, Ta–Ta 3.00 Å and Mg–Ta 3.05 Å.", "Formation energy: −2.903 eV per atom, from hcp Mg (space group P6_3/mmc), bcc Ta (space group Im-3m) and O₂ molecules.", "Magnetism: no moments survive from a start with parallel spins.", "Band gap (MS2): 4.58 eV, direct, at Γ."]}, "run_times": {"this_calculation": ["VASP, MS2 single point (30 atoms, 36 k-points, spin-polarised, light settings): 23 min on 4 vCPUs (AMD EPYC).", "VASP, MS2 single point (30 atoms, 72 k-points): 4.1 min on 16 vCPUs (AMD EPYC).", "The learned potential PET-OMat, finite-difference Hessian to precondition DFT's relaxation (30 atoms): 14 s on 4 vCPUs (AMD EPYC).", "VASP, MS2 relaxation (30 atoms, 36 k-points, 3 steps): 5.9 min on 16 vCPUs (AMD EPYC).", "VASP, MS2 single point with band energies (30 atoms, 36 k-points, bands at 64 k-points): 14 min on 16 vCPUs (AMD EPYC).", "Together these used 7.9 vCPU-hours."]}}